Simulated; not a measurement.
{"formula": "Pd5Au6Zn", "space_group": "Immm", "property": "plasma frequency and Fermi velocity", "method": {"name": "r²SCAN", "program": "The DFT code and BoltzTraP2 26.3.1", "known_error": "In our tests on 28 metals, its plasma frequencies missed the measured ones by 13% in the median and were mostly too high, most of all in the magnets Fe and FeSn, at 1.7 and 2.6 times the measured."}, "notes": ["BoltzTraP2 interpolated the bands from 3449 irreducible k-points. The sums over the Fermi surface are at 300 K, without spin–orbit coupling. The plasma frequency is Drude's, unscreened. All electrons are taken to have one mean free path λ, which isn't calculated. Correlations that make electrons heavier are left out."], "values": {"plasma_frequency_eV": 5.43, "rms_fermi_velocity_1e5_m_per_s": 7.65, "resistivity_times_mean_free_path_1e-16_ohm_m2": 13.6, "lowest_plasma_frequency_eV": 4.94, "highest_plasma_frequency_eV": 5.9, "resistivity_times_mean_free_path_along_best_axis_1e-16_ohm_m2": 12.0, "resistivity_times_mean_free_path_along_worst_axis_1e-16_ohm_m2": 15.8}, "structure": {"cell": {"a": 4.04, "b": 7.903, "c": 12.078}, "sites": [["Pd", "2a", 0, 0, 0], ["Pd", "4i", 0, 0, 0.3423], ["Pd", "4j", 0.5, 0, 0.1698], ["Au", "4h", 0, 0.2543, 0.5], ["Au", "8l", 0, 0.2491, 0.1666], ["Zn", "2d", 0.5, 0, 0.5]], "relaxed_in": "r²SCAN", "starting_structure": "a calculated one from the Alexandria database"}, "ground_state": {"method": "r²SCAN", "program": "dft", "energy_above_hull_meV_per_atom": 29, "magnetic_order": "none"}, "notes_on_the_results": {"notes": ["The plasma frequency is 5.90 eV along a, 5.40 along c and 4.94 along b, with a root mean square of 5.43. On their own k-mesh, these sums have 0.31 states per eV and atom at the Fermi level.", "The resistivity times λ is 12.0 × 10⁻¹⁶ Ω m² along a, 13.6 along c and 15.8 along b, with a harmonic mean of 13.6."]}, "run_times": {"this_property": ["r²SCAN single point with band energies, 13 runs (12 atoms, 288 k-points): from 11 s (bands at 76 k-points) to 71 s (bands at 862 k-points) on 16 vCPUs, summing to 7.3 min.", "BoltzTraP2, band interpolation and Boltzmann transport, 4 runs (12 atoms, 7 bands): from 7 s (76 irreducible k-points) to 14 s (1,272 irreducible k-points) on 4 vCPUs (AMD EPYC), summing to 40 s.", "BoltzTraP2, band interpolation and Boltzmann transport (12 atoms, 7 bands, 3,449 irreducible k-points): 53 s on 32 vCPUs (Intel Xeon).", "Together these used 2.5 vCPU-hours."]}}